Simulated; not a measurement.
{"formula": "HfNi2Si2", "space_group": "I4/mmm", "property": "relaxed structure and formation energy", "method": {"name": "r²SCAN", "program": "dft", "known_error": "On alloys and other crystals with few anions or none in our tests, it missed measured formation enthalpies by 0.05 eV per atom and volumes by 1.5% on average."}, "notes": ["A learned potential took the relaxation's first steps, and DFT finished it. No distortion of lower symmetry was looked for, except any that an order of spins or orbitals brings, so the crystal may be unstable against one.", "The values with spin–orbit coupling rest on a further run, with no atom moved. All the others leave it out.", "The hull is built from a list of measured and predicted phases of these elements, in the same method. Most of those were relaxed by a learned potential and then loosely by DFT, which in a few left the potential's cell as it was.", "In our tests the cohesive energies of 22 transition metals missed by 0.4 eV per atom on average, and a compound carries its elements' errors in proportion.", "The states at the Fermi level are averaged over about 0.1 eV.", "The formation energy is relative to hcp Hf, ferromagnetic fcc Ni and diamond Si."], "values": {"formation_energy_eV_per_atom": -0.774, "energy_above_hull_meV_per_atom": 0, "cohesive_energy_eV_per_atom": 5.78, "band_gap_eV": 0.0, "states_at_fermi_level_per_eV_per_atom": 0.47, "unenhanced_sommerfeld_coefficient_mJ_per_K2_per_mol_of_atoms": 1.1, "density_g_per_cm3": 8.76, "volume_Å3_per_atom": 13.35, "magnetic_order": "none", "formation_energy_with_spin_orbit_eV_per_atom": -0.771, "band_gap_with_spin_orbit_eV": 0.0, "states_at_fermi_level_with_spin_orbit_per_eV_per_atom": 0.47, "dimensions_of_bonding": 3, "is_polar": false, "nearest_neighbours_Å": {"Ni–Si": 2.24, "Hf–Si": 2.88}, "neighbours": {"Hf": "8 Si at 2.88 Å, 8 Ni at 3.04 Å and 4 Hf at 3.73 Å [2 more Si at 3.65 Å]", "Ni": "4 Si at 2.24 Å, 4 Ni at 2.64 Å and 4 Hf at 3.04 Å [distorted cuboctahedron]", "Si": "4 Ni at 2.24 Å, 1 Si at 2.30 Å and 4 Hf at 2.88 Å"}, "lowest_mixture_of_other_formulas": [{"formula": "Hf3Ni4Si4", "space_group": "Immm", "share_of_atoms": 0.733, "formation_energy_eV_per_atom": -0.873, "structure_is_by_analogy": true}, {"formula": "NiSi", "space_group": "Pnma", "share_of_atoms": 0.267, "formation_energy_eV_per_atom": -0.475, "structure_is_from": "the Materials Project"}], "energy_above_that_mixture_meV_per_atom": -8}, "structure": {"cell": {"a": 3.727, "c": 9.607}, "sites": [["Hf", "2a", 0, 0, 0], ["Ni", "4d", 0, 0.5, 0.25], ["Si", "4e", 0, 0, 0.3802]], "relaxed_in": "r²SCAN", "before_relaxation": {"source": "a calculated one from the Materials Project", "space_group": "I4/mmm", "cell": {"a": 3.722, "c": 9.607}, "sites": [["Hf", "2a", 0, 0, 0], ["Ni", "4d", 0, 0.5, 0.25], ["Si", "4e", 0, 0, 0.3807]]}}, "measured": ["Measured at an unlisted temperature: a = 3.740 Å and c = 9.650 Å (Voroshilov et al., Inorganic Materials (USSR) 3, 1224, 1967; COD 1539240). The relaxed volume is 1.1% smaller. Only the cell is compared, since that entry's coordinates are uncertain."], "notes_on_the_results": {"notes": ["Learned potentials relaxed some other structures of this formula and put them higher, and DFT didn't calculate them. The nearest is in space group Pbcm, and is estimated to lie about 65 meV per atom higher.", "The relaxed crystal is itself among the listed phases, one from the Materials Project, and the Materials Project or the COD lists a sample in its space group.", "No lower state came from starting with parallel or opposed spins."]}, "run_times": {"relaxation_and_ground_state": ["r²SCAN single point, 11 runs: from 7 s (5 atoms, 1,600 k-points) to 58 s (10 atoms, 256 k-points, spin-polarised, light settings) on 4 vCPUs, summing to 6.2 min.", "r²SCAN relaxation (5 atoms, 576 k-points, 6 steps): 22 s on 4 vCPUs (AMD EPYC).", "r²SCAN single point with band energies (5 atoms, 800 k-points, bands at 284 k-points): 22 s on 4 vCPUs (Intel Xeon).", "r²SCAN single point with density of states (5 atoms, 256 k-points, 2,048-point k-mesh for the density of states): 9 s on 4 vCPUs (Intel Xeon).", "r²SCAN+SOC single point with density of states (5 atoms, 256 k-points, 2,048-point k-mesh for the density of states): 33 s on 16 vCPUs (Intel Xeon).", "Together these used 37 vCPU-minutes."]}}